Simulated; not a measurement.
{"formula": "Gd2ReO5", "space_group": "P4/n", "property": "vacancy", "of": {"defect": "Gd vacancy", "charge": 0}, "method": {"name": "r²SCAN supercell, relaxed in a fixed cell", "program": "dft", "known_error": "In 25 pure metals the vacancy's energy was 0.3 eV from the measured one on average and up to 1.1 eV off, and five vacancies other than O's in compounds with a gap were 0.2 to 1.1 eV too low; no alloy or metallic compound was checked, and of magnetic compounds only two oxides, whose O vacancies were 0.3 and 0.9 eV too high."}, "notes": ["It is in an antiferromagnetic supercell of 64 atoms that repeats every 10.3 Å.", "In the compound the chemical potential of Gd is at most its element's, and wherever it is lower, the vacancy costs less by as much.", "Only the neutral defect was calculated, though in a crystal with a gap a charged one may cost less.", "The values leave out spin–orbit coupling.", "The remaining notes are on the crystal's structure and ground state.", "The gap in r²SCAN is typically 20 to 30% too narrow, by our tests.", "With spin–orbit coupling a gap in r²SCAN is usually too narrow, so it needn't be nearer the real one than the gap without.", "r²SCAN can choose the wrong magnetic order, or give one to a crystal that really has none."], "caution": "Some of these results are doubtful; see the notes after them.", "structure": {"origin_choice": 2, "cell": {"a": 8.577, "c": 5.712}, "sites": [["Gd", "8g", 0.0998, 0.6085, 0.2495], ["Re", "2c", 0.25, 0.25, 0.1511], ["Re", "2c", 0.25, 0.25, 0.5413], ["O", "2a", 0.25, 0.75, 0], ["O", "2b", 0.25, 0.75, 0.5], ["O", "8g", 0.0497, 0.1592, 0.6027], ["O", "8g", 0.0497, 0.3428, 0.0984]], "relaxed_in": "r²SCAN", "starting_structure": "a measured one from the Crystallography Open Database"}, "values": {"formation_energy_with_its_atom_put_in_its_element_eV": 10.7, "the_same_with_no_atom_moved_eV": 13.13, "element_as": "ferromagnetic hcp Gd (space group P6_3/mmc)", "change_of_net_moment_muB": 6.0}, "ground_state": {"method": "r²SCAN", "program": "dft", "energy_above_hull_meV_per_atom": 0, "magnetic_order": "antiferromagnetic"}, "notes_on_the_results": {"notes": ["A magnetic order or a slight distortion makes its Gd atoms unlike, and this is the cheapest that was calculated.", "Relaxing moves the nearest atoms: 8 O by 0.14 to 0.31 Å outwards.", "The crystal's gap in r²SCAN is 1.16 eV, and the vacancy leaves 3.0 empty states in it, about 0.3 eV above the valence band.", "Many real oxides, nitrides and halides trap a hole on one or two anions beside a cation's vacancy, and a functional without exact exchange tends to spread it. So such a vacancy's empty levels may lie much deeper in the gap, and nothing here shows that it is a shallow acceptor.", "One Gd lies 6.5 Å away, about as far as the supercell reaches, yet its bond to one O, which is 4.9 Å from the defect, goes from 2.63 to 2.53 Å. So the distortion may be that of the defect and its copies together, and a lone one's may differ. A learned potential (PET-OMat) gave DFT its first guesses, and found no other low minimum by pushing the atoms around this vacancy. From the undistorted crystal, DFT reached the same energy. 16 further starting structures for DFT had a new bond between two of the vacancy's anions, or one anion moved into the empty site. Those gave no clearly lower form. Also relaxed: another Gd from its first guess, at the same energy (its largest move is O's 0.31 Å); Gd from a starting structure with bonded anions, 1.95 eV higher (its largest move is O's 1.18 Å and its shortest new contact is O–O at 1.47 Å); another Gd from a starting structure with bonded anions, 1.96 eV higher (its largest move is O's 1.20 Å and its shortest new contact is O–O at 1.49 Å); another Gd from a starting structure with bonded anions, 2.97 eV higher; Gd from a starting structure with bonded anions, 2.97 eV higher; Gd from a starting structure with bonded anions, 3.03 eV higher; another Gd from a starting structure with bonded anions, 3.03 eV higher.", "The remaining notes are on the crystal's structure and ground state.", "The ground state's band edges weren't searched for again with spin–orbit coupling, so its gap with that may be too wide."]}, "run_times": {"this_property": ["The learned potential PET-OMat, relaxations of a supercell with a vacancy (63 atoms, 2 defect positions): 2.1 min on 16 vCPUs (AMD EPYC).", "r²SCAN relaxation in a fixed cell, 21 runs (2×2×2 k-mesh, spin-polarised): from 67 s (64 atoms, 6 steps) to 10 min (63 atoms, 33 steps) on 16 vCPUs (AMD EPYC), summing to 70 min.", "r²SCAN single point, 8 runs (spin-polarised): from 34 s to 8.3 min (both of those: 63 atoms, 2×2×2 k-mesh) on 16 vCPUs (AMD EPYC), summing to 17 min.", "r²SCAN single point (32 atoms, 16 k-points, spin-polarised): 40 s on 4 vCPUs (AMD EPYC).", "Together these used 24 vCPU-hours.", "Its runs, timed or not, include those on the perfect crystal, but not any shared ones behind its element's energy."]}}